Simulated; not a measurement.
{"material": "amorphous SiO₂/largely crystalline HfO₂ with an oxide layer of 50% Sc and 50% Y", "family": "dipole layers between amorphous silica and largely crystalline hafnia", "design": {"dopant": "Y", "codopant": "Sc", "share": 50}, "added_cations_1e14_per_cm2": {"Sc": 3.63, "Y": 3.63}, "method": "Learned potentials made this structure. NEP89 quenched the two films, and PET-MAD relaxed them, and then, with every mass set to 25 u, melted the middle of the stack at 5000 K, held it at 3200 K for 4.5 ps, cooled it to 1400 K in 9 ps and then to 100 K, and relaxed it. r²SCAN at 500 eV (PAW, Γ point, dipole correction) then relaxed it for up to 12 steps, towards 0.12 eV/Å. Atoms tagged 0 stayed where the potentials put them, and those tagged 2 moved as one body. The undoped stacks' and crystalline oxides' values were calculated beforehand in the DFT code, with the same PAW files. A threshold shift is the vacuum step of a blank, which is the same stack with a layer of HfO₂, less this stack's.", "check_against_measurements": "This method missed its check: for six elements, differences between mean shifts were 0.32 V off, where 0.25 was allowed and predicting no change gives 0.44. That supports a large change's direction, and not its size. The other quantities are unchecked. Measured with Sc alone, in other stacks: −0.05 V for a whole film of its oxide, with fixed charge taken out (Adachi et al., ECS Transactions 11(4), 157, 2007). Measured with Y alone, in other stacks: −0.14 V for 0.1 nm of its oxide, and −0.22 V for 0.7 nm (Zheng et al., IEEE Transactions on Electron Devices, 2022).", "limits": "There is no silicon channel, gate metal or fixed charge, and the layer was put at the interface by hand. The potentials have no explicit long-range electrostatics. PET-MAD's energies favour large dipoles more than r²SCAN's do, so it probably exaggerates differences between layers. The slab's free faces can set its gap. The melt's height is fixed by an assumed volume for each oxide, which the added thickness mostly repeats.", "note": "This is one small glass. Its step scatters from glass to glass by 0.6 to 1.2 V, depending on the layer, so only the mean of many is a prediction. A state's shares are as the DFT code divides it among the atoms, and another division would give other shares.", "zero_of_the_shifts": "The blank only adds HfO₂ to HfO₂, which should shift nothing, yet its vacuum step lies 0.26 ± 0.05 V from that of the stack with no layer, for an unknown cause. So the zero of these shifts is unsure by about that much, and those from the blank were mostly more negative than the measured ones.", "threshold_shift_of_all_cells_V": {"mean": -0.287, "standard_error": 0.081, "cells": 128, "mean_from_the_stack_with_no_layer": -0.023}, "r2SCAN": {"vacuum_step_hafnia_less_silica_eV": -1.571, "slab_gap_eV": 4.298, "highest_filled_state_shares": {"O": 0.95, "Si": 0.02, "Hf": 0.0, "Y": 0.02, "Sc": 0.01}, "lowest_empty_state_shares": {"O": 0.4, "Si": 0.0, "Hf": 0.58, "Y": 0.0, "Sc": 0.02}, "threshold_shift_V": 0.143, "largest_force_left_eV_per_angstrom": 0.109, "dopants": {"Sc": {"effective_coordination_number": 4.88, "oxygen_bond_angstrom": 2.097, "share_of_its_oxygens_on_Si": 0.36, "share_of_its_oxygens_on_Hf": 0.77}, "Y": {"effective_coordination_number": 5.26, "oxygen_bond_angstrom": 2.24, "share_of_its_oxygens_on_Si": 0.55, "share_of_its_oxygens_on_Hf": 0.5}}, "Si_O_Si_bridges": 40, "oxygens_on_one_Si": 16, "O_O_bonds": 0}, "structure_from_the_learned_potentials": {"cell_angstrom": [10.5, 10.5, 29.0], "elements": "O Si Si Si O O O Si O O O Si Si O Si O Si Si Si O Si O O Si O O O Si Si O O O O O Si O O Si O O Si O O O O Si O O Si O O O O Si O Si O O O Si Si O O Si O O O O O O O O O O O O O O O Hf O O O Hf O O O Hf O O Hf O Hf O O O O Hf O O O Hf O O Hf O O Hf Hf Hf O O O Hf O Hf O O O O O Hf Hf Hf Hf O O O Hf Hf O O Hf O O O Hf Hf Hf O Hf O O O O Y O Sc Y O Y O Sc O Sc Y Sc O O O O O O O", "tags": "00111100000110111001000110100110001110100111110011010100111110001101111012212111111212121221211121122221122121122121221212122111122212221121222111111111111111111111", "positions_angstrom": [[3.377, 3.662, 5.88], [4.443, 4.417, 6.864], [6.997, 6.384, 9.063], [3.839, 8.533, 12.154], [9.429, 6.611, 14.696], [10.055, 7.492, 12.093], [4.053, 10.207, 8.329], [3.452, 9.07, 7.326], [10.32, 10.194, 5.694], [0.429, 7.787, 6.977], [9.6, 4.135, 7.192], [8.686, 2.393, 13.47], [4.624, 0.029, 9.803], [0.727, 4.237, 5.236], [2.801, 7.594, 16.388], [3.534, 1.102, 10.416], [0.956, 7.267, 11.328], [1.226, 7.245, 8.325], [0.24, 4.218, 8.31], [0.029, 8.859, 14.179], [5.361, 7.169, 6.808], [0.87, 9.965, 8.148], [9.397, 2.346, 5.203], [9.444, 7.817, 13.565], [0.851, 1.323, 9.92], [4.699, 8.564, 6.422], [8.195, 2.124, 10.206], [9.644, 3.925, 5.605], [10.428, 0.563, 8.824], [4.619, 9.178, 10.784], [9.012, 10.439, 9.337], [4.219, 6.012, 6.741], [7.773, 5.666, 7.836], [6.551, 6.678, 5.816], [2.073, 1.535, 10.973], [5.345, 3.304, 11.028], [10.081, 3.905, 9.756], [0.819, 9.331, 6.648], [3.866, 9.682, 13.239], [2.749, 7.837, 8.164], [1.814, 3.294, 6.083], [7.772, 7.166, 10.18], [1.661, 0.867, 12.371], [4.79, 7.266, 12.523], [7.211, 2.319, 12.772], [2.532, 4.709, 11.732], [6.019, 4.172, 6.471], [0.948, 5.666, 8.422], [7.725, 0.556, 10.188], [6.162, 0.528, 9.58], [9.992, 1.498, 7.57], [7.902, 8.247, 13.523], [1.41, 1.772, 5.672], [4.762, 4.343, 9.862], [2.364, 9.515, 6.198], [7.235, 5.285, 6.326], [3.078, 4.741, 13.245], [2.055, 3.135, 11.486], [0.744, 7.735, 9.802], [8.998, 3.374, 10.822], [6.533, 3.68, 12.109], [4.112, 3.984, 8.389], [5.928, 7.349, 8.336], [10.37, 1.303, 5.989], [6.035, 5.253, 9.68], [1.26, 5.683, 11.537], [1.483, 3.366, 7.681], [9.737, 1.312, 14.048], [7.618, 10.23, 11.524], [7.835, 4.385, 11.35], [3.56, 5.138, 10.582], [8.346, 4.826, 5.21], [9.976, 7.12, 18.103], [3.374, 5.348, 21.98], [10.373, 0.098, 21.977], [8.182, 9.044, 16.749], [6.873, 7.876, 21.789], [4.083, 4.934, 16.098], [3.13, 4.423, 18.707], [3.43, 7.948, 19.677], [3.741, 7.486, 15.088], [10.239, 0.098, 16.616], [1.651, 1.823, 20.074], [10.374, 3.874, 23.365], [6.462, 7.014, 17.883], [8.622, 2.581, 23.737], [8.779, 1.276, 20.093], [1.623, 1.211, 22.259], [1.013, 2.278, 17.611], [5.123, 7.833, 23.745], [3.374, 3.873, 23.362], [9.73, 2.999, 12.267], [5.125, 1.21, 22.259], [5.21, 9.522, 16.697], [1.586, 7.205, 20.094], [6.324, 6.504, 15.119], [3.372, 2.622, 21.776], [4.563, 5.788, 14.291], [6.803, 0.844, 18.271], [1.627, 5.021, 23.796], [3.373, 0.095, 21.974], [8.623, 6.466, 22.276], [1.623, 2.58, 23.73], [0.657, 3.664, 15.174], [8.976, 5.376, 18.527], [8.624, 10.277, 23.793], [10.374, 5.35, 21.984], [6.784, 7.817, 19.719], [10.372, 9.13, 23.372], [6.51, 8.156, 16.238], [5.042, 6.572, 20.101], [5.124, 2.58, 23.731], [10.366, 2.626, 21.778], [6.989, 2.456, 19.591], [5.124, 5.02, 23.795], [10.238, 8.156, 19.749], [10.364, 7.877, 21.79], [8.621, 7.834, 23.751], [5.103, 1.471, 20.14], [6.872, 2.624, 21.777], [8.504, 3.278, 14.817], [8.623, 1.214, 22.262], [8.749, 0.064, 18.144], [5.126, 6.462, 22.273], [6.875, 3.873, 23.364], [8.322, 9.113, 19.543], [2.997, 9.702, 18.879], [0.227, 4.478, 18.572], [4.903, 0.072, 18.35], [3.374, 9.129, 23.368], [6.876, 5.349, 21.981], [1.625, 10.276, 23.79], [10.316, 2.65, 19.398], [5.122, 10.276, 23.791], [1.621, 7.834, 23.743], [8.625, 5.022, 23.797], [10.156, 2.063, 16.012], [3.472, 2.69, 19.57], [6.874, 9.128, 23.371], [8.502, 3.832, 19.749], [1.624, 6.463, 22.273], [6.874, 0.096, 21.977], [3.371, 7.874, 21.788], [8.553, 6.637, 20.167], [9.016, 2.12, 17.743], [1.857, 4.467, 16.842], [6.11, 4.644, 13.339], [1.173, 2.534, 13.575], [6.816, 8.286, 11.702], [1.653, 1.331, 15.08], [10.338, 8.228, 16.27], [1.524, 6.597, 16.296], [4.84, 5.348, 18.017], [3.605, 7.191, 17.771], [7.944, 5.237, 14.97], [1.942, 9.959, 14.086], [1.709, 0.313, 17.7], [5.297, 9.135, 19.725], [5.669, 3.751, 18.887], [0.206, 9.883, 18.902], [3.558, 1.521, 17.936], [2.234, 8.132, 11.936], [2.056, 9.088, 16.358], [8.104, 5.049, 16.856]]}, "structure_after_r2SCAN": {"cell_angstrom": [10.5, 10.5, 29.0], "elements": "O Si Si Si O O O Si O O O Si Si O Si O Si Si Si O Si O O Si O O O Si Si O O O O O Si O O Si O O Si O O O O Si O O Si O O O O Si O Si O O O Si Si O O Si O O O O O O O O O O O O O O O Hf O O O Hf O O O Hf O O Hf O Hf O O O O Hf O O O Hf O O Hf O O Hf Hf Hf O O O Hf O Hf O O O O O Hf Hf Hf Hf O O O Hf Hf O O Hf O O O Hf Hf Hf O Hf O O O O Y O Sc Y O Y O Sc O Sc Y Sc O O O O O O O", "tags": "00111100000110111001000110100110001110100111110011010100111110001101111012212111111212121221211121122221122121122121221212122111122212221121222111111111111111111111", "positions_angstrom": [[3.377, 3.662, 5.88], [4.443, 4.417, 6.864], [6.999, 6.386, 9.058], [3.833, 8.523, 12.126], [9.384, 6.629, 14.694], [10.045, 7.456, 12.091], [4.053, 10.207, 8.329], [3.452, 9.07, 7.326], [10.32, 10.194, 5.694], [0.429, 7.787, 6.977], [9.6, 4.135, 7.192], [8.659, 2.378, 13.44], [4.627, 0.024, 9.798], [0.727, 4.237, 5.236], [2.742, 7.595, 16.355], [3.538, 1.087, 10.424], [0.948, 7.248, 11.323], [1.226, 7.245, 8.325], [0.24, 4.218, 8.31], [0.02, 8.858, 14.152], [5.361, 7.169, 6.808], [0.87, 9.965, 8.148], [9.397, 2.346, 5.203], [9.432, 7.818, 13.549], [0.855, 1.323, 9.916], [4.699, 8.564, 6.422], [8.179, 2.13, 10.18], [9.644, 3.925, 5.605], [10.428, 0.563, 8.824], [4.616, 9.161, 10.758], [9.016, 10.441, 9.34], [4.219, 6.012, 6.741], [7.773, 5.666, 7.836], [6.551, 6.678, 5.816], [2.076, 1.525, 10.966], [5.337, 3.295, 11.01], [10.078, 3.902, 9.754], [0.819, 9.331, 6.648], [3.869, 9.682, 13.201], [2.749, 7.837, 8.164], [1.814, 3.294, 6.083], [7.78, 7.17, 10.175], [1.661, 0.856, 12.362], [4.787, 7.26, 12.507], [7.183, 2.297, 12.751], [2.525, 4.697, 11.713], [6.019, 4.172, 6.471], [0.948, 5.666, 8.422], [7.723, 0.559, 10.172], [6.161, 0.528, 9.57], [9.992, 1.498, 7.57], [7.893, 8.27, 13.507], [1.41, 1.772, 5.672], [4.767, 4.349, 9.855], [2.364, 9.515, 6.198], [7.235, 5.285, 6.326], [3.059, 4.732, 13.23], [2.063, 3.123, 11.464], [0.747, 7.736, 9.804], [8.982, 3.374, 10.805], [6.516, 3.667, 12.097], [4.112, 3.984, 8.389], [5.928, 7.349, 8.336], [10.37, 1.303, 5.989], [6.036, 5.259, 9.678], [1.252, 5.665, 11.519], [1.483, 3.366, 7.681], [9.693, 1.285, 14.02], [7.621, 10.244, 11.516], [7.822, 4.379, 11.355], [3.566, 5.141, 10.584], [8.346, 4.826, 5.21], [9.904, 7.148, 18.068], [3.307, 5.404, 21.941], [10.306, 0.153, 21.938], [8.125, 9.074, 16.711], [6.806, 7.932, 21.751], [4.042, 4.964, 16.063], [3.084, 4.456, 18.667], [3.376, 7.983, 19.634], [3.658, 7.487, 15.036], [10.188, 0.096, 16.579], [1.592, 1.869, 20.035], [10.307, 3.93, 23.327], [6.434, 7.055, 17.837], [8.555, 2.637, 23.698], [8.709, 1.322, 20.052], [1.557, 1.267, 22.221], [0.963, 2.29, 17.573], [5.056, 7.889, 23.706], [3.307, 3.929, 23.324], [9.713, 2.978, 12.247], [5.058, 1.266, 22.221], [5.165, 9.534, 16.675], [1.525, 7.256, 20.054], [6.286, 6.52, 15.082], [3.305, 2.678, 21.738], [4.534, 5.803, 14.257], [6.747, 0.879, 18.238], [1.56, 5.077, 23.758], [3.307, 0.151, 21.935], [8.557, 6.522, 22.238], [1.556, 2.636, 23.692], [0.64, 3.654, 15.13], [8.91, 5.406, 18.482], [8.557, 10.333, 23.755], [10.308, 5.406, 21.945], [6.721, 7.849, 19.678], [10.306, 9.186, 23.334], [6.468, 8.188, 16.184], [4.985, 6.611, 20.061], [5.057, 2.635, 23.693], [10.299, 2.682, 21.74], [6.927, 2.49, 19.55], [5.057, 5.076, 23.756], [10.172, 8.184, 19.71], [10.298, 7.933, 21.752], [8.554, 7.89, 23.713], [5.04, 1.507, 20.104], [6.805, 2.68, 21.738], [8.492, 3.286, 14.769], [8.556, 1.27, 22.224], [8.684, 0.08, 18.099], [5.059, 6.518, 22.234], [6.808, 3.929, 23.326], [8.254, 9.144, 19.5], [2.941, 9.732, 18.845], [0.155, 4.502, 18.502], [4.853, 0.104, 18.31], [3.307, 9.185, 23.33], [6.809, 5.405, 21.943], [1.558, 10.332, 23.752], [10.251, 2.684, 19.348], [5.056, 10.332, 23.753], [1.554, 7.89, 23.705], [8.559, 5.078, 23.759], [10.124, 2.056, 15.966], [3.416, 2.719, 19.525], [6.807, 9.184, 23.332], [8.44, 3.867, 19.698], [1.557, 6.519, 22.235], [6.808, 0.152, 21.938], [3.304, 7.93, 21.75], [8.487, 6.669, 20.13], [8.967, 2.128, 17.69], [1.818, 4.472, 16.806], [6.075, 4.628, 13.322], [1.162, 2.523, 13.554], [6.815, 8.299, 11.681], [1.61, 1.311, 15.061], [10.29, 8.249, 16.244], [1.464, 6.602, 16.291], [4.796, 5.374, 17.966], [3.565, 7.224, 17.733], [7.898, 5.235, 14.935], [1.949, 9.939, 14.071], [1.653, 0.326, 17.67], [5.243, 9.17, 19.68], [5.611, 3.774, 18.835], [0.142, 9.908, 18.873], [3.505, 1.555, 17.894], [2.228, 8.108, 11.939], [2.01, 9.091, 16.336], [8.026, 5.039, 16.825]]}, "run_times": ["melt and quench of 2 cells with the learned potential PET-MAD, 64 runs (164 atoms): 2,066 to 5,312 s each on 4 vCPUs (AMD EPYC, Intel Xeon).", "r²SCAN relaxation, 128 runs (164 atoms): 88 to 698 s each on 16 vCPUs (AMD EPYC, Intel Xeon).", "HSE06 single point, 4 runs (164 atoms): 453 to 908 s each on 16 vCPUs (AMD EPYC, Intel Xeon)."]}